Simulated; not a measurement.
{"formula": "Sc4CoAg", "space_group": "F-43m", "property": "relaxed structure and formation energy", "method": {"name": "r²SCAN", "program": "dft", "known_error": "On magnetic metals in our tests, it missed measured formation enthalpies by 0.08 eV per atom and volumes by 2% on average. Its competing phases and elements may have used any of our builds. Put on one zero, their energies agreed within 0.13 meV per atom in nine of ten, but about one magnetic run in fifty ended in another state."}, "notes": ["A learned potential took the relaxation's first steps, and DFT finished it. No distortion of lower symmetry was looked for, except any that an order of spins or orbitals brings, so the crystal may be unstable against one.", "The hull is built from a list of measured and predicted phases of these elements, in the same method. Most of those were relaxed by a learned potential and then loosely by DFT, which in a few left the potential's cell as it was.", "In our tests the cohesive energies of 22 transition metals missed by 0.4 eV per atom on average, and a compound carries its elements' errors in proportion.", "The states at the Fermi level are averaged over about 0.1 eV.", "A label such as Sc1 counts that element's sites, in the structure's order.", "The formation energy is relative to hcp Sc (ferromagnetic in r²SCAN, unlike the real metal; the moments lower that metal by about 40 meV per Sc atom), ferromagnetic fcc Co (lower in r²SCAN than its usual form) and fcc Ag.", "Our list of phases has no other structure of this formula, so none was compared.", "r²SCAN puts the magnetic metals Cr, Fe and Co too low in energy beside many of their compounds, so one that has been made can seem unstable, most of all where that element is among its competing phases. In our tests, the formation energies of CoSb, Co₂P, Zr₂Co, HfCo₂, FeGe, FeSi and Cr₃Si lay about 0.1 to 0.2 eV per atom above measured ones, but those of Pt's alloys with Cr or Fe (CrPt₃, FePt, FePt₃ and Fe₃Pt) lay about as far below."], "caution": "Some of these results are doubtful; see the notes after them.", "values": {"formation_energy_eV_per_atom": -0.197, "energy_above_hull_meV_per_atom": 13, "cohesive_energy_eV_per_atom": 4.15, "band_gap_eV": 0.0, "states_at_fermi_level_per_eV_per_atom": 1.11, "unenhanced_sommerfeld_coefficient_mJ_per_K2_per_mol_of_atoms": 2.61, "density_g_per_cm3": 4.84, "volume_Å3_per_atom": 19.83, "magnetic_order": "ferromagnetic", "kind_of_order_is_decided_in_this_method": false, "net_moment_μB_per_formula_unit": 0.16, "dimensions_of_bonding": 3, "is_polar": false, "nearest_neighbours_Å": {"Sc–Co": 2.55, "Ag–Ag": 2.9, "Sc–Ag": 2.95}, "neighbours": {"Sc1": "3 Co at 2.58 Å, 3 Ag at 3.12 Å and 6 Sc (3 at 3.16 and 3 at 3.32 Å)", "Sc2": "2 Ag at 2.95 Å, 2 Co at 3.16 Å and 10 Sc (2 at 3.16, 4 at 3.29 and 4 at 3.30 Å)", "Sc3": "2 Co at 2.55 Å (155° apart), 2 Ag at 3.20 Å and 10 Sc (4 at 3.27, 4 at 3.29 and 2 at 3.32 Å)", "Co": "9 Sc (3 at 2.55, 3 at 2.58 and 3 at 3.16 Å)", "Ag": "3 Ag at 2.90 Å and 9 Sc (3 at 2.95, 3 at 3.12 and 3 at 3.20 Å) [icosahedron]"}, "shortest_distances_of_other_pairs_Å": {"Co–Co": 3.78}, "lowest_mixture_of_other_formulas": [{"formula": "Sc2CoAg", "space_group": "P4/mmm", "share_of_atoms": 0.667, "formation_energy_eV_per_atom": -0.314, "structure_is_from": "Alexandria"}, {"formula": "Sc", "share_of_atoms": 0.333}], "energy_above_that_mixture_meV_per_atom": 13}, "structure": {"cell": {"a": 12.394}, "sites": [["Sc", "16e", 0.0999, 0.0999, 0.0999], ["Sc", "24f", 0.312, 0, 0], ["Sc", "24g", 0.5632, 0.25, 0.25], ["Co", "16e", 0.8922, 0.8922, 0.8922], ["Ag", "16e", 0.3326, 0.3326, 0.3326]], "relaxed_in": "r²SCAN", "before_relaxation": {"source": "a calculated one from the Alexandria database", "space_group": "F-43m", "cell": {"a": 12.423}, "sites": [["Sc", "16e", 0.1001, 0.1001, 0.1001], ["Sc", "24f", 0.3123, 0, 0], ["Sc", "24g", 0.5634, 0.25, 0.25], ["Co", "16e", 0.8926, 0.8926, 0.8926], ["Ag", "16e", 0.3332, 0.3332, 0.3332]]}}, "notes_on_the_results": {"notes": ["The relaxed crystal is itself among the listed phases, one from Alexandria.", "The magnetic order is undecided, since the lowest states are too close to rank with confidence. DFT often gives a metal weak moments that the real one lacks, so this one's may not be real."]}, "run_times": {"relaxation_and_ground_state": ["The learned potential PET-OMat, first guess at the structure, which DFT may not use (24 atoms): 7 s on 4 vCPUs (AMD EPYC).", "r²SCAN single point, 4 runs (24 atoms): from 30 s (5×5×5 k-mesh, light settings) to 73 s (6×6×6 k-mesh) on 4 vCPUs (Intel Xeon), summing to 3.1 min.", "r²SCAN single point, 11 runs (spin-polarised): from 22 s (24 atoms, 5×5×5 k-mesh, light settings) to 3.5 min (48 atoms, 64 k-points, light settings) on 16 vCPUs (AMD EPYC), summing to 8.7 min.", "r²SCAN relaxation (24 atoms, 5×5×5 k-mesh, 5 steps): 25 s on 16 vCPUs (AMD EPYC).", "r²SCAN single point with band energies (24 atoms, 6×6×6 k-mesh, bands at 32 k-points, spin-polarised): 85 s on 16 vCPUs (AMD EPYC).", "Together these used 3.0 vCPU-hours."]}}